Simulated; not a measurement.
{"formula": "La4N2Se2S", "space_group": "C2/m", "property": "Raman spectrum", "method": {"name": "harmonic modes at Γ, from force constants, Born charges and Raman tensors by perturbation theory in r²SCAN, with Placzek's formula for a powder's areas at 532 nm and 300 K, off resonance", "program": "The DFT code, with our own scripts for the modes, their symmetries and their areas", "known_error": "In our tests on 40 insulators, half of 110 measured Raman lines were met within 1.4%, and nine in ten within 7%; the line of largest area was the one that is measured strongest in 8 of 10 crystals (whose spectra we took from memory), and no efficiency was set against a measured one."}, "notes": ["Strongest means of largest area. Widths aren't calculated, and a narrow line may stand taller.", "Only a few kinds of bond are examined in naming a mode's motion, so it may also stretch others.", "The remaining notes are on the crystal's structure and ground state.", "The gap in r²SCAN is typically 20 to 30% too narrow, by our tests."], "caution": "Some of these results are doubtful; see the notes after them.", "values": {"lines_allowed_by_symmetry": 12, "strongest_line_cm-1": 565, "strongest_line_percent_of_area": 24, "strongest_line_efficiency_1e-9_per_cm_per_sr": 700, "total_efficiency_1e-9_per_cm_per_sr": 2900, "lines": [{"frequency_cm-1": 76, "symmetry": "Bg", "area_percent_of_strongest": 31, "kinetic_energy_and_motion": "Se 72%, La 28%"}, {"frequency_cm-1": 86, "symmetry": "Bg", "area_percent_of_strongest": 6, "kinetic_energy_and_motion": "La 73%, Se 27%"}, {"frequency_cm-1": 88, "symmetry": "Ag", "area_percent_of_strongest": 32, "kinetic_energy_and_motion": "La 87%"}, {"frequency_cm-1": 101, "symmetry": "Ag", "area_percent_of_strongest": 20, "kinetic_energy_and_motion": "La 60%, Se 38%"}, {"frequency_cm-1": 108, "symmetry": "Bg", "area_percent_of_strongest": 15, "kinetic_energy_and_motion": "La 99%"}, {"frequency_cm-1": 109, "symmetry": "Ag", "area_percent_of_strongest": 8, "kinetic_energy_and_motion": "Se 60%, La 39%"}, {"frequency_cm-1": 131, "symmetry": "Ag", "area_percent_of_strongest": 11, "kinetic_energy_and_motion": "Se 86%"}, {"frequency_cm-1": 155, "symmetry": "Ag", "area_percent_of_strongest": 38, "kinetic_energy_and_motion": "La 98%"}, {"frequency_cm-1": 193, "symmetry": "Ag", "area_percent_of_strongest": 42, "kinetic_energy_and_motion": "La 96%"}, {"frequency_cm-1": 353, "symmetry": "Ag", "area_percent_of_strongest": 43, "kinetic_energy_and_motion": "N 97%; stretches La–N"}, {"frequency_cm-1": 369, "symmetry": "Bg", "area_percent_of_strongest": 66, "kinetic_energy_and_motion": "N 100%; stretches La–N"}, {"frequency_cm-1": 565, "symmetry": "Ag", "area_percent_of_strongest": 100, "kinetic_energy_and_motion": "N 96%; stretches La–N"}], "optical_modes_by_where_symmetry_allows_them": {"Raman": "8Ag + 4Bg", "infrared": "4Au + 8Bu"}, "mean_electronic_permittivity": 6.8}, "structure": {"cell": {"a": 15.572, "b": 4.08, "c": 7.435, "beta": 109.98}, "sites": [["La", "4i", 0.2131, 0, 0.1705], ["La", "4i", 0.4632, 0, 0.2432], ["N", "4i", 0.3277, 0, 0.0183], ["Se", "4i", 0.1275, 0, 0.5377], ["S", "2a", 0, 0, 0]], "relaxed_in": "r²SCAN", "starting_structure": "a calculated one from the Alexandria database"}, "ground_state": {"method": "r²SCAN", "program": "dft", "energy_above_hull_meV_per_atom": 21, "magnetic_order": "none"}, "notes_on_the_results": {"notes": ["The line at 369 cm⁻¹ is 66% as strong as the strongest, so the calculation's error could make them change places.", "In the vibration at 565 cm⁻¹, with the largest move of an atom taken as 0.1 Å, the first-order changes of length include −0.05 to +0.10 Å for La–N (2.20 to 2.43 Å long, and changing most at 2.20).", "With a least direct gap of only 1.19 eV in r²SCAN, the Raman strengths are rough, and in our test a gap of 1.2 eV gave ZnO the wrong strongest line. They grow fast as a gap narrows, so any error in the gap shows in them, and a laser of 2.33 eV that is near the real gap, or above it, gives other strengths, by resonance.", "A separate calculation of its harmonic spectrum, by frozen waves, found no imaginary mode at its own wavevectors."]}, "run_times": {"this_property": ["r²SCAN DFPT Γ-point phonons, permittivity and Born charges with their ground state (9 atoms, 120 k-points, further k-points of its own for the field's response): 46 s on 16 vCPUs (AMD EPYC).", "r²SCAN DFPT Raman tensors and χ⁽²⁾ with their ground state (9 atoms, 108 k-points, 320-point k-mesh for the density and further k-points of its own for the field's response): 4.3 min on 16 vCPUs (Intel Xeon).", "Together these used 81 vCPU-minutes."]}}